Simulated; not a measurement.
{"formula": "TaCuSi2", "space_group": "P4/nmm", "property": "electric field gradients and quadrupole couplings", "method": {"name": "r²SCAN", "program": "dft", "known_error": "In our tests on 74 crystals, 83 quadrupole couplings of various elements lay typically 10% from the measured ones, and within 25% four times in five, though small ones can be far off."}, "notes": ["The gradients are for atoms at rest. Vzz is the tensor's principal value of largest size. A coupling is the size of eQVzz/h, for the isotope's tabulated quadrupole moment Q (Stone, IAEA, INDC(NDS)-0833, 2021). A site's number counts its element's sites in the structure's order.", "Spin–orbit coupling is left out, which can move the gradients at and beside Ta. In our tests it moved some heavy elements' by next to nothing, and Bi's in Bi₂Se₃ by over half."], "caution": "Some of these results are doubtful; see the notes after them.", "values": {"sites": {"Ta": {"Vzz_1e21_V_per_m2": -7.24, "asymmetry": 0.0, "isotope": "181Ta", "quadrupole_coupling_size_MHz": 555, "highest_NQR_line_MHz": 119}, "Cu": {"Vzz_1e21_V_per_m2": 2.08, "asymmetry": 0.0, "Vzz_axis": "along c", "isotope": "63Cu", "quadrupole_coupling_size_MHz": 11.0, "highest_NQR_line_MHz": 5.52}, "Si1": {"Vzz_1e21_V_per_m2": -3.34, "asymmetry": 0.0}, "Si2": {"Vzz_1e21_V_per_m2": 4.25, "asymmetry": 0.0}}}, "structure": {"origin_choice": 2, "cell": {"a": 3.57, "c": 8.708}, "sites": [["Ta", "2c", 0.25, 0.25, 0.274], ["Cu", "2a", 0.75, 0.25, 0], ["Si", "2b", 0.75, 0.25, 0.5], ["Si", "2c", 0.25, 0.25, 0.8162]], "relaxed_in": "r²SCAN", "starting_structure": "a calculated one from the Alexandria database"}, "ground_state": {"method": "r²SCAN", "program": "dft", "energy_above_hull_meV_per_atom": 0, "magnetic_order": "none"}, "notes_on_the_results": {"notes": ["By Löwdin's projections, Cu's d orbitals hold 9.69 electrons, and dxy + dx²−y² − (dxz + dyz)/2 − dz² is +0.03, with z along the axis of Vzz. These counts move charge from anions to cations, so they compare only between sites with like neighbours, and to about 0.03 electron. A positive imbalance makes Vzz more positive, but uneven p orbitals, which aren't counted, often outweigh it.", "At Ta, Si1 and Si2, a coarser mesh of k-points may change the gradient by up to a quarter, or by 0.04 × 10²¹ V/m² where it is small."]}, "run_times": {"this_property": ["r²SCAN single point with electric field gradients (8 atoms, 3,468 k-points): 11 s on 16 vCPUs (AMD EPYC).", "r²SCAN single point with electric field gradients (8 atoms, 1,620 k-points): 18 s on 4 vCPUs (AMD EPYC).", "r²SCAN single point (8 atoms, 768 k-points): 14 s on 4 vCPUs (AMD EPYC).", "Together these used 5.1 vCPU-minutes."]}}